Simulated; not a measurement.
{"material": "amorphous SiO₂", "defect": "interstitial Co", "method": "These results are calculated by density functional theory, in the hybrid HSE06 unless a key names another functional. The film is modelled by 6 periodic cells, with no surface, which were chosen from 12 for a low energy, a wide gap and few dangling bonds. First the learned potential PET-MAD-S 1.6 quenched them from the melt at about 80 K/ps, with springs to keep hot anions from pairing. r²SCAN then aged each by keeping whichever of over 100 local disturbances lowered it, and r²SCAN+rVV10 relaxed it to zero stress. Plain r²SCAN then relaxed its atoms once more. Each site is a random hollow of a cell. The film only relaxes about the defect, and isn't melted or annealed with it, so an impurity that was there during growth may be bonded otherwise. The search can move the defect by a bond or more, and to another place at each charge. Our plane-wave PAW DFT code relaxed each charge at fixed volume and spin, first in r²SCAN (500 eV) from distorted starts and from the neighbouring charges' structures, and then in HSE06 (450 eV) from the best of those, at the k-point (¼, ¼, ¼), with Γ too for the band edges. Spin–orbit coupling and zero-point motion are left out. Charged cells have Kumagai and Oba's correction, and vertical levels that of Gake et al., both in our own code, with the film's dielectric constants from perturbation theory in r²SCAN, at Γ in one to three of its cells.", "known_error": "In our tests, mostly on vacancies, H and main-group guests in oxides and nitrides, a site's thermodynamic level in HSE06 moved by 0.05 eV in VASP at the same structures (root mean square), by 0.2 in a cell four times as large, and by 0.2 with 60% more starts, which moved a mean of six sites by 0.1. Most hardly moved, and a few by 1 eV or more. Those starts moved HSE06's vertical levels by 0.4 eV, and formation energies in both HSE06 and r²SCAN by 0.2, apart from two sites in Si₃N₄. Where we compared them, HSE06's gaps of such cells lay from about 1.5 eV under measured ones (SiO₂ and AlN) to about 1 over (Nb₂O₅), so whether a level near an edge is in a real film's gap isn't settled.", "check_against_measurements": "In HSE06, eleven vertical levels in amorphous oxides were 0.9 eV from measured absorption, photoemission and detrapping energies (root mean square), which misses our bar of 0.6, though an absorption also has the attraction that these leave out. The error in a change was 1.2 eV, against 2.1 for predicting none. HSE06's thermodynamic levels in two silicate glasses failed against redox potentials in melts: under 80% of pairs were in order, and changes were worse than predicting none. A melt compensates each charge and these cells don't, and the errors follow the defect's charge, by about 1 eV for each unit.", "warnings": ["Some of these results are doubtful; see the notes after them."], "definitions": "A level is the Fermi level at which two relaxed charges are equal in energy, whatever barrier lies between them. A vertical level keeps the atoms of its first charge, and has no attraction between electron and hole. Each method's edges are its own highest filled and lowest empty levels of the same cell with nothing added. They can be tail states, and they and the film's own traps can lie on the miscoordinated atoms that a fast quench leaves. U is the level at which a charge gains an electron less that at which it loses one. It is given only at sites where every carrier is on or beside the defect, and the spin on the Co changes in both steps with no bond between anions made or broken, so its mean needn't be the difference of the mean levels. A carrier counts as spread if under about half of it lies in a sphere of 15 atoms' volume. So small a cell can't hold a shallow, hydrogen-like state. A state with no unpaired electron is spin-restricted. Each method has its own state of each charge, which is the lowest that it found, except that one with a spread carrier has to be 0.7 eV lower to count, and one with a carrier trapped elsewhere 0.5 eV. Charges that weren't tried can be lower, as the film itself can trap further carriers. A bond is any contact within 0.45 Å of the covalent radii's sum that no third atom bridges at over 80°. Formation energies have the Fermi level at the method's own valence edge, and exchange atoms with fcc Co. They leave out what the glass itself gained, where undoing the defect shows a gain. If the Co held all the change, its formal valence would be the charge. An atom's spin or share is that in its Voronoi cell.", "charges_tried": ["+2", "+1", "0"], "charges_left_out_as_too_large_for_the_cell": ["+4", "+3"], "site": "1 of 6", "place_angstrom": [2.96, 6.93, 5.03], "the_host_cells_atoms_by_number_of_bonds_in_r2scan": {"O": {"2": 72}, "Si": {"4": 36}}, "structure_before_relaxing_made_from_the_r2scan_host": {"lattice_angstrom": [[11.376, -0.183, 0.083], [-0.183, 11.779, 0.377], [0.083, 0.377, 11.96]], "positions_angstrom": {"O1": [1.97, 9.82, 11.91], "O2": [2.3, 9.64, 4.19], "O3": [10.48, 2.21, 10.49], "O4": [1.3, 4.61, 3.98], "O5": [5.87, 3.27, 6.01], "O6": [4.55, 8.43, 3.78], "O7": [4.61, 11.02, 4.01], "O8": [11.03, 9.3, 10.87], "O9": [1.16, 7.24, 3.78], "O10": [1.61, 10.75, 9.49], "O11": [3.93, 6.27, 11.7], "O12": [4.97, 10.13, 6.44], "O13": [10.45, 5.49, 7.13], "O14": [9.49, 6.19, 12.12], "O15": [6.29, 6.56, 4.25], "O16": [8.74, 8.62, 4.32], "O17": [3.85, 6.69, 9.14], "O18": [0.23, 9.35, 2.57], "O19": [5.28, 1.68, 1.22], "O20": [6.49, 10.69, 10.13], "O21": [9.2, 9.83, 6.56], "O22": [8.81, 4.47, 2.39], "O23": [4.32, 10.02, 8.95], "O24": [0.41, 2.1, 4.07], "O25": [6.4, 5.69, 6.76], "O26": [2.71, 11.08, 7.15], "O27": [5.01, 6.68, 1.91], "O28": [6.47, 3.86, 8.61], "O29": [10.86, 10.85, 0.69], "O30": [0.01, 9.15, 5.22], "O31": [6.12, 5.9, 10.27], "O32": [1.33, 6.48, 8.06], "O33": [1.57, 1.25, 7.79], "O34": [4.58, 4.18, 1.63], "O35": [8.68, 10.7, 11.4], "O36": [2.53, 0.57, 12.23], "O37": [7.26, 2.81, 3.79], "O38": [0.4, 1.68, 1.44], "O39": [8.39, 0.94, 9.36], "O40": [8.34, 3.88, 6.79], "O41": [9.13, 7.06, 2.36], "O42": [0.98, 3.34, 6.29], "O43": [11.14, 4.56, 11.08], "O44": [3.51, 9.99, 1.9], "O45": [5.22, 8.38, 10.73], "O46": [10.27, 3.97, 5.01], "O47": [10.62, 11.44, 3.35], "O48": [2.98, 8.46, 7.41], "O49": [6.85, 8.41, 2.46], "O50": [8.49, 4.7, 10.19], "O51": [8.59, 6.02, 5.35], "O52": [1.84, 8.19, 9.87], "O53": [10.85, 8.11, 7.69], "O54": [10.34, 6.46, 9.56], "O55": [6.0, 0.86, 5.24], "O56": [10.48, 1.89, 7.87], "O57": [2.49, 5.82, 1.98], "O58": [6.36, 3.37, 11.1], "O59": [7.77, 2.43, 1.17], "O60": [2.82, 2.29, 1.79], "O61": [9.56, 1.97, 2.91], "O62": [0.11, 10.85, 7.28], "O63": [9.08, 9.69, 2.03], "O64": [10.58, 11.65, 9.97], "O65": [0.95, 3.55, 8.92], "O66": [7.04, 0.82, 11.59], "O67": [11.23, 5.51, 2.11], "O68": [4.67, 2.54, 3.69], "O69": [4.29, 10.86, 11.42], "O70": [7.08, 10.49, 5.05], "O71": [1.66, 2.88, 11.32], "O72": [7.17, 8.11, 6.27], "Si73": [8.43, 8.43, 2.76], "Si74": [10.99, 1.27, 2.9], "Si75": [2.52, 7.44, 8.6], "Si76": [9.83, 5.47, 10.72], "Si77": [10.29, 10.69, 11.25], "Si78": [1.83, 1.63, 0.7], "Si79": [5.08, 9.95, 10.34], "Si80": [6.75, 4.14, 7.05], "Si81": [5.96, 2.37, 4.67], "Si82": [9.43, 4.84, 6.08], "Si83": [3.73, 9.78, 3.46], "Si84": [5.6, 11.08, 5.29], "Si85": [8.33, 2.94, 2.59], "Si86": [7.11, 6.62, 5.65], "Si87": [11.09, 6.58, 8.14], "Si88": [2.96, 10.51, 0.49], "Si89": [1.41, 11.43, 8.04], "Si90": [4.35, 2.66, 2.11], "Si91": [10.75, 9.39, 6.72], "Si92": [0.4, 3.38, 10.44], "Si93": [3.75, 9.9, 7.46], "Si94": [4.8, 6.82, 10.46], "Si95": [0.4, 3.55, 4.8], "Si96": [1.25, 9.54, 10.5], "Si97": [0.92, 8.83, 3.95], "Si98": [9.98, 1.26, 9.28], "Si99": [6.57, 1.88, 0.26], "Si100": [9.66, 5.68, 1.75], "Si101": [1.19, 5.85, 2.94], "Si102": [0.66, 2.57, 7.66], "Si103": [8.03, 9.31, 5.59], "Si104": [5.67, 7.51, 3.1], "Si105": [7.53, 11.69, 10.82], "Si106": [10.56, 10.31, 2.19], "Si107": [3.94, 5.63, 1.33], "Si108": [6.88, 4.48, 10.05], "Co109": [2.96, 6.93, 5.03]}}, "gap_in_hse06_ev": 7.56, "gap_in_r2scan_ev": 6.42, "levels": [{"charges": "+2/+1", "above_valence_edge_in_hse06_ev": 2.54, "below_conduction_edge_in_hse06_ev": 5.03, "above_valence_edge_in_r2scan_ev": 1.5}, {"charges": "+1/0", "above_valence_edge_in_hse06_ev": 5.69, "below_conduction_edge_in_hse06_ev": 1.87, "above_valence_edge_in_r2scan_ev": 4.73}], "vertical_levels": [{"from_charge": "+2", "to_charge": "+1", "above_valence_edge_in_hse06_ev": 3.57, "below_conduction_edge_in_hse06_ev": 3.99}, {"from_charge": "+1", "to_charge": "+2", "above_valence_edge_in_hse06_ev": 1.45, "below_conduction_edge_in_hse06_ev": 6.11}, {"from_charge": "+1", "to_charge": "0", "above_valence_edge_in_hse06_ev": 7.24, "below_conduction_edge_in_hse06_ev": 0.32}, {"from_charge": "0", "to_charge": "+1", "above_valence_edge_in_hse06_ev": 3.87, "below_conduction_edge_in_hse06_ev": 3.69}], "u_by_charge_in_hse06_ev": {"+1": 3.16}, "states_in_hse06": [{"charge": "+2", "unpaired_electrons": 3, "carriers": "on or beside the defect", "lowest_of_the_charges_tried_at_fermi_levels": "below 2.54 eV", "formation_energy_in_r2scan_ev": -1.81, "correction_included_in_hse06_ev": 2.01, "bonds_of_the_added_Co": "O at 2.01, O at 2.05, O at 2.11, O at 2.19 Å", "atoms_with_most_spin": [{"atom": "Co109", "spin": 2.8}], "unpaired_electrons_tried_in_either_method": [1, 3], "starts": {"HSE06": 1, "r²SCAN": 17}, "largest_force_ev_per_angstrom": 0.024, "relaxed_positions_of_atoms_that_moved_over_0.15_angstrom": {"O4": [1.24, 4.73, 4.18], "O5": [6.07, 3.28, 5.99], "O9": [1.15, 7.17, 4.08], "O13": [10.64, 5.74, 6.79], "O14": [9.61, 6.3, 12.07], "O18": [0.18, 9.2, 2.66], "O22": [8.94, 4.38, 2.24], "O32": [1.35, 6.62, 7.74], "O34": [4.45, 4.16, 1.55], "O40": [8.46, 4.06, 6.96], "O42": [0.88, 3.47, 6.32], "O44": [3.36, 10.02, 1.9], "O52": [1.69, 8.18, 9.68], "O53": [10.77, 8.26, 7.8], "O54": [10.35, 6.31, 9.41], "Si87": [11.06, 6.72, 8.07], "Co109": [1.2, 5.91, 5.87]}}, {"charge": "+1", "unpaired_electrons": 2, "carriers": "on or beside the defect", "lowest_of_the_charges_tried_at_fermi_levels": "above 2.54 eV and below 5.69 eV", "formation_energy_in_r2scan_ev": -0.31, "correction_included_in_hse06_ev": 0.57, "bonds_of_the_added_Co": "O at 2.10, O at 2.17, O at 2.29, O at 2.34 Å", "atoms_with_most_spin": [{"atom": "Co109", "spin": 1.95}], "unpaired_electrons_tried_in_either_method": [0, 2, 4], "starts": {"HSE06": 3, "r²SCAN": 22}, "largest_force_ev_per_angstrom": 0.011, "relaxed_positions_of_atoms_that_moved_over_0.15_angstrom": {"O4": [1.26, 4.72, 4.11], "O9": [1.18, 7.23, 3.92], "O13": [10.57, 5.65, 6.92], "O32": [1.34, 6.58, 7.87], "O40": [8.41, 3.99, 6.9], "Co109": [1.31, 6.01, 5.85]}}, {"charge": "0", "unpaired_electrons": 3, "carriers": "on or beside the defect", "lowest_of_the_charges_tried_at_fermi_levels": "above 5.69 eV", "formation_energy_in_r2scan_ev": 4.42, "bonds_of_the_added_Co": "none", "atoms_with_most_spin": [{"atom": "Co109", "spin": 2.7}], "other_minima": [{"uncorrected_energy_over_this_in_hse06_ev": 0.31, "unpaired_electrons": 1}], "unpaired_electrons_tried_in_either_method": [1, 3], "starts": {"HSE06": 2, "r²SCAN": 30}, "largest_force_ev_per_angstrom": 0.043, "relaxed_positions_of_atoms_that_moved_over_0.15_angstrom": {"Co109": [3.73, 5.64, 6.59]}}], "notes_on_the_results": {"warnings": ["HSE06 often shares a hole between two O in silica, as at five of our six sites of Al there, where spin resonance finds it on one."]}}